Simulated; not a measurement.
{"defect": "Ga in place of As (an antisite)", "place": "7.9 Å into the In₀.₅Ga₀.₅As from interface 2, the lower cation-terminated (001) face of In₀.₅Ga₀.₅As under Al₂O₃", "stack": "Al₂O₃ on cation-terminated In₀.₅Ga₀.₅As(001)", "series": ["Ga on the As site of In₀.₅Ga₀.₅As in a stack of Al₂O₃ on cation-terminated In₀.₅Ga₀.₅As(001), by its depth at interface 2, the lower cation-terminated (001) face of In₀.₅Ga₀.₅As under Al₂O₃"], "model": "The clean cell has 262 atoms and is 11.8 × 11.7 Å in the plane. It repeats 19 Å of In₀.₅Ga₀.₅As and 13 Å of amorphous Al₂O₃, with no vacuum. The cell is a periodic stack of 19 Å of In₀.₅Ga₀.₅As(001), at its own r²SCAN lattice in the plane, and 13 Å of amorphous Al₂O₃, of about 3.2 g/cm³. The alloy is ordered, with In and Ga in alternate planes that are normal to the interface. The channel's two faces have 19 In–O, 14 Ga–O and 2 Ga–H bonds. The film has just enough oxygen to close every shell. The learned potentials NEP89 and PET-MAD melted the film and cooled it over about 140 ps, with restraints that kept the faces' chosen bonds, the layers and a small dipole, and kept it from crystallising. It was chosen from several such quenches for a clean gap and a weak field in the channel, in r²SCAN. r²SCAN made and undid 12 defects in it, to let it settle, and relaxed its atoms and its period. A real interface has many local structures, and this is only one model. The disorder of so small a cell leaves a built-in field of about 0.5 V/nm in the film, in HSE06, which shifts its levels with depth.", "method": "Plane-wave PAW DFT in our DFT code, with waves that fade out about a cutoff of 510 eV and end at 561, the one k-point (¼, ¼, ¼) and 0.01 eV of Gaussian smearing. The meta-GGA r²SCAN and the screened hybrid HSE06 each relaxed all the atoms, at a fixed lattice. The learned potential PET-MAD, which knows no charge, relaxed 46 starts near this site and proposed 10 forms. Rough neutral single points, and then the relaxed states' orbitals, suggested which charges could be stable with the Fermi level between about -0.3 and 1.1 eV on HSE06's scale below. No charge past ±4 was tried, nor past ±2 in a cell that differs from the clean one only by an O atom or an added H. r²SCAN relaxed the likeliest forms, and some that were built by rule, with the charge +4, +3, +2, +1, 0, −1 or −2. In each charge that it held, it also relaxed any new form among the lowest two that another learned potential found from those forms and 32 or more distortions. That search had two rounds, whose starts and forms are counted together, repeats included. The second had more and other distortions, and handed up to twice as many forms to r²SCAN. HSE06 relaxed the lowest of them and further starts, with the charge +2, +1, 0, −1 or −2. Each charge's lowest state was then solved again, in every functional, with a free spin and a search for lower electronic states. A charge counts only if it stays at the defect. Its periodic images are removed by this study's own solution of Komsa and Pasquarello's model, with a Gaussian charge and a fitted dipole between layers of calculated permittivity, lined up at the far atoms. As a check, HSE06 relaxed each state again in a cell of twice the area, without that search. A layer's band edges are calculated apart, in the same functional on a k-mesh, and lined up by the potential at its inner atoms. They are the bulk material's, and lack a thin layer's confinement, though a monolayer's are those of the lone sheet. A crystal's have r²SCAN's shift from spin–orbit coupling, which nothing else has, and a glass's lie in the tails of its bands. No energy has vibrations or temperature.", "known_errors": "Against 10 measured levels of dangling bonds at Si and SiC under SiO₂, HSE06 was 0.58 eV off on average (28% of the gap). That failed our check, as it did no better between like cases than predicting no change. On Si its +1/0 levels were on average 0.31 eV too low (28%), and its 0/−1 levels 0.13 eV too high (12%). On SiC those of a C adatom over a second-layer C, which may not be the measured centre, were 2.01 eV too high (62%). Against 46 measured levels of main-group defects in bulk crystals, placed in the middle of such stacks' channels, HSE06 gave a value for 43, and was 0.13 eV off on average (7% of the gap). That missed our marks, but beat predicting no change between like cases. Against 24 measured levels of transition metals placed likewise, HSE06 was 0.18 eV off on average (13% of the gap). That passed our check. Against 9 measured levels in insulators, which are less surely assigned, HSE06 gave a value for 7, and was 0.54 eV off on average (8% of the insulator's calculated gap), mostly too low. That missed our marks, but beat predicting no change between like cases. Against 36 measured valence offsets at insulators, HSE06 was 0.73 eV off on average (36% of their size), mostly too low. That missed our marks, but beat predicting no change between like cases. HSE06's isotropic hyperfine couplings were a median of 22% from 9 measured ones. That missed our marks, but beat predicting no change between like cases. This stack's HSE06 barrier for holes from In₀.₅Ga₀.₅As into amorphous Al₂O₃, as a mean over its interfaces, is 0.50 eV (19%) under one laboratory's measurement. This stack's HSE06 barrier for electrons from the valence edge of In₀.₅Ga₀.₅As into amorphous Al₂O₃, as a mean over its interfaces, is 0.08 eV (2%) under the median of 2 laboratories' measurements. A 4×4 k-mesh moved r²SCAN's formation energies of seven defects by up to 0.03 eV (about 1%) in a stack on Si that is 12 Å wide, and a Si vacancy's by 0.18 eV (about 5%) in one of 11 Å. The search for forms had one round unless the method says two, and it can miss a lower one, above all in a glass. After one round, a harder search put some charge over 0.1 eV lower in r²SCAN in 18 of 70 random defects, by 0.55 eV on average (19% of those formation energies) and up to 1.3. After two, a third round did so in 8 of 50 others, by 0.47 eV on average (23% of those formation energies) and up to 1.0. A state with fewer than two unpaired electrons had our DFT code's light search for lower electronic states, and its standard one lowered none of 180 such states. In 139 defects, VASP's r²SCAN levels on the same structures differed by 0.02 eV on average (0.8% of the first layer's HSE06 gap).", "notes": ["In a cell of twice the area, charge +2 relaxed to other bonds, which is part of its change there.", "At a level outside the gap of In₀.₅Ga₀.₅As, one of the two charges would in time give its carrier to those bands. It stays at the defect here, since this thin cell's gap is wider or its own atoms hold it."], "conventions": "Edges, levels and orbitals count from each functional's own valence edge of In₀.₅Ga₀.₅As, where that layer comes nearest to the defect. A formation energy has the Fermi level there, and exchanges atoms with α-Ga and grey As. A solid element has its r²SCAN structure, with rVV10 for As, a dense k-mesh, and no spin unless it's Cr, Mn, Fe, Co or Ni. A hybrid's energy for a metal is a doubtful zero, as the program often warned there of an unstable state, and its search lowered Co and Ni by 0.1 to 0.3 eV an atom. Atoms keep their numbers in the clean stack. The near atoms' places count from the defect's centre, with z across the layers. Each is at its periodic image nearest that, so a bond may cross the cell's edge. An IAO charge is an atom's charge in our DFT code's intrinsic atomic orbitals. A distortion includes any shift of whole layers against each other, which so small a cell can exaggerate.", "the_site_in_the_clean_stack_in_HSE06": {"atoms": [{"atom": "As45", "bonds_angstrom": ["Ga 2.481", "Ga 2.482", "In 2.621", "In 2.624"], "bond_angles_degrees": [106.3, 108.3, 108.6, 109.3, 110.2, 113.9], "iao_charge": -0.17}]}, "band_edges_eV": {"HSE06": {"In₀.₅Ga₀.₅As": {"valence": 0.0, "conduction": 0.52}, "amorphous Al₂O₃": {"valence": -1.88, "conduction": 3.56}}, "HISS": {"In₀.₅Ga₀.₅As": {"valence": 0.0, "conduction": 0.84}, "amorphous Al₂O₃": {"valence": -2.36, "conduction": 4.14}}, "TASK": {"In₀.₅Ga₀.₅As": {"valence": 0.0, "conduction": 0.83}, "amorphous Al₂O₃": {"valence": -1.4, "conduction": 4.72}}, "r²SCAN": {"In₀.₅Ga₀.₅As": {"valence": 0.0, "conduction": 0.19}, "amorphous Al₂O₃": {"valence": -1.28, "conduction": 3.1}}, "G₀W₀ from HSE06, in the bulk crystal, on HSE06's scale, with no like correction to the defect's levels": {"known_error": "G₀W₀'s edges aren't shown to be better than the hybrids'. It has no vertex terms or vibrations, its gap of Si is 1.41 eV, or 26% over the 1.12 measured at room temperature, and a start from r²SCAN made seven crystals' gaps 6 to 15% narrower.", "In₀.₅Ga₀.₅As": {"valence": -0.53, "conduction": 0.14}}}, "lowest held charges as the Fermi level rises through the gap of In₀.₅Ga₀.₅As": {"HSE06": ["0", "−1"], "HISS": ["+1", "0", "−1"], "TASK": ["0", "−1", "−2"], "r²SCAN": ["0"]}, "charge_transition_levels": [{"charges": "+2/+1", "eV": {"HSE06": -0.32, "HISS": -0.31, "TASK": -0.53, "r²SCAN": -0.44}, "against In₀.₅Ga₀.₅As": {"under the valence edge": ["HSE06", "HISS", "TASK", "r²SCAN"]}, "in_HSE06": {"both_charges_can_be_the_lowest": true, "mass_weighted_distortion_angstrom_root_u": 3.5, "from the edges of In₀.₅Ga₀.₅As, eV": {"over_valence": -0.32, "under_conduction": 0.84}, "from the edges of amorphous Al₂O₃, eV": {"over_valence": 1.56, "under_conduction": 3.88}, "at the fixed atoms of charge +2": {"vertical_level_eV": -0.09, "relaxation_energy_eV": 0.23}, "eV in a cell of twice the area": -0.27}}, {"charges": "+1/0", "eV": {"HSE06": -0.06, "HISS": 0.03, "TASK": -0.25, "r²SCAN": -0.21}, "against In₀.₅Ga₀.₅As": {"under the valence edge": ["HSE06", "TASK", "r²SCAN"], "in the gap": ["HISS"]}, "in_HSE06": {"both_charges_can_be_the_lowest": true, "from the edges of In₀.₅Ga₀.₅As, eV": {"over_valence": -0.06, "under_conduction": 0.58}, "from the edges of amorphous Al₂O₃, eV": {"over_valence": 1.83, "under_conduction": 3.61}, "at the fixed atoms of charge +1": {"vertical_level_eV": 0.18, "relaxation_energy_eV": 0.23}, "eV in a cell of twice the area": -0.11}}, {"charges": "0/−1", "eV": {"HSE06": 0.42, "HISS": 0.52, "TASK": 0.31, "r²SCAN": 0.19}, "against In₀.₅Ga₀.₅As": {"in the gap": ["HSE06", "HISS", "TASK", "r²SCAN"]}, "in_HSE06": {"both_charges_can_be_the_lowest": true, "from the edges of In₀.₅Ga₀.₅As, eV": {"over_valence": 0.42, "under_conduction": 0.1}, "from the edges of amorphous Al₂O₃, eV": {"over_valence": 2.3, "under_conduction": 3.14}, "at the fixed atoms of charge 0": {"vertical_level_eV": 0.7, "relaxation_energy_eV": 0.28}, "at the fixed atoms of charge −1": {"vertical_level_eV": 0.19, "relaxation_energy_eV": 0.23}, "eV in a cell of twice the area": 0.4}}, {"charges": "−1/−2", "eV": {"HSE06": 0.76, "HISS": 0.93, "TASK": 0.73, "r²SCAN": 0.56}, "against In₀.₅Ga₀.₅As": {"over the conduction edge": ["HSE06", "HISS", "r²SCAN"], "in the gap": ["TASK"]}, "in_HSE06": {"both_charges_can_be_the_lowest": true, "from the edges of In₀.₅Ga₀.₅As, eV": {"over_valence": 0.76, "under_conduction": -0.24}, "from the edges of amorphous Al₂O₃, eV": {"over_valence": 2.64, "under_conduction": 2.79}, "at the fixed atoms of charge −1": {"vertical_level_eV": 1.0, "relaxation_energy_eV": 0.24}, "at the fixed atoms of charge −2": {"vertical_level_eV": 0.54, "relaxation_energy_eV": 0.23}, "eV in a cell of twice the area": 0.72}}], "U = E(q+1) + E(q−1) − 2E(q), in eV, by q": {"+1": {"HSE06": 0.27, "HISS": 0.35, "TASK": 0.28, "r²SCAN": 0.23}, "0": {"HSE06": 0.48, "HISS": 0.48, "TASK": 0.55, "r²SCAN": 0.4}, "−1": {"HSE06": 0.34, "HISS": 0.41, "TASK": 0.43, "r²SCAN": 0.37}}, "charge_states": [{"charge": "+2", "formation_energy_eV": {"HSE06": 2.67, "HISS": 2.78, "r²SCAN": 2.78}, "in_HSE06": {"net_spin_moment_mu_B": 0, "atoms": [{"atom": "Ga263", "bonds_angstrom": {"Ga38": 2.432, "Ga54": 2.746, "In37": 2.832}, "bond_angles_degrees": [101.6, 116.4, 127.6], "iao_charge": 0.03}], "new_bonds_angstrom": {"In37–Ga263": 2.83, "Ga38–Ga263": 2.43, "Ga54–Ga263": 2.75}, "largest_move_of_a_host_atom_angstrom": {"within 5 Å": 0.33, "beyond": 0.12}, "localised_orbitals": [{"eV": -0.1, "spin": "both", "filling": 0.0, "share_on_the_near_atoms": 0.68, "largest_shares": {"Ga263": 0.21, "Ga54": 0.1, "In37": 0.1, "As62": 0.07}}, {"eV": 0.24, "spin": "both", "filling": 0.0, "share_on_the_near_atoms": 0.72, "largest_shares": {"Ga263": 0.25, "In53": 0.18, "As61": 0.06, "As42": 0.04}}], "included_correction_for_periodic_images_eV": 0.18, "near_atoms_angstrom": {"Ga263": [0.02, 0.07, -0.11], "Ga38": [1.19, 1.69, -1.51], "Ga54": [1.12, -1.72, 1.65], "In37": [-1.93, -1.53, -1.41], "In53": [-2.11, 1.58, 1.6], "As62": [2.4, 0.01, 2.87], "As48": [2.43, -2.88, -0.07], "As30": [2.5, 0.2, -2.97], "As46": [2.57, 3.08, -0.05], "As61": [-0.24, 2.93, 2.83], "As31": [-0.21, -2.82, -2.96], "As29": [-0.3, 2.98, -2.99], "As63": [-0.35, -3.04, 3.03], "As26": [-3.35, 0.11, -2.89], "In33": [4.04, -1.35, -1.52], "In49": [4.04, 1.5, 1.42], "As44": [-3.5, -2.96, 0.05]}}, "change of HSE06's formation energy in a cell of twice the area, eV": 0.06}, {"charge": "+1", "formation_energy_eV": {"HSE06": 2.35, "HISS": 2.47, "r²SCAN": 2.35}, "in_HSE06": {"net_spin_moment_mu_B": 1, "atoms": [{"atom": "Ga263", "bonds_angstrom": {"Ga38": 2.429, "Ga54": 2.529, "In37": 2.727}, "bond_angles_degrees": [108.1, 113.1, 127.4], "iao_charge": -0.07}], "new_bonds_angstrom": {"In37–Ga263": 2.73, "Ga38–Ga263": 2.43, "Ga54–Ga263": 2.53}, "largest_move_of_a_host_atom_angstrom": {"within 5 Å": 0.29, "beyond": 0.09}, "hirshfeld_spins": {"Ga263": 0.23, "In37": 0.15, "Ga54": 0.1, "As62": 0.07}, "hyperfine_couplings_MHz": [{"atom": "In37", "isotope": "In-115", "isotropic": 443.7, "principal_values": [369.4, 373.9, 587.8]}, {"atom": "Ga54", "isotope": "Ga-69", "isotropic": 147.5, "principal_values": [110.3, 113.1, 219.1]}, {"atom": "Ga263", "isotope": "Ga-69", "isotropic": -56.6, "principal_values": [-148.5, -123.4, 102.1]}, {"atom": "As62", "isotope": "As-75", "isotropic": 75.9, "principal_values": [50.5, 52.9, 124.3]}], "localised_orbitals": [{"eV": 0.14, "spin": "down", "filling": 0.0, "share_on_the_near_atoms": 0.69, "largest_shares": {"Ga263": 0.2, "In37": 0.13, "Ga54": 0.1, "As62": 0.06}}, {"eV": 0.48, "spin": "up", "filling": 0.0, "share_on_the_near_atoms": 0.67, "largest_shares": {"Ga263": 0.24, "In53": 0.2, "As61": 0.06, "As42": 0.04}}, {"eV": 0.56, "spin": "down", "filling": 0.0, "share_on_the_near_atoms": 0.66, "largest_shares": {"Ga263": 0.23, "In53": 0.2, "As61": 0.06, "As42": 0.04}}], "included_correction_for_periodic_images_eV": 0.05, "near_atoms_angstrom": {"Ga263": [-0.02, -0.03, -0.1], "Ga38": [1.08, 1.63, -1.49], "Ga54": [1.06, -1.57, 1.6], "In37": [-1.93, -1.45, -1.43], "In53": [-2.1, 1.61, 1.61], "As48": [2.43, -2.89, -0.03], "As62": [2.48, -0.02, 2.94], "As30": [2.46, 0.18, -2.95], "As46": [2.52, 3.03, -0.05], "As61": [-0.22, 2.92, 2.84], "As31": [-0.23, -2.83, -2.96], "As29": [-0.32, 2.97, -3.0], "As63": [-0.3, -3.02, 3.01], "As26": [-3.4, 0.11, -2.93], "In33": [4.01, -1.38, -1.5], "In49": [4.02, 1.49, 1.44], "As44": [-3.48, -2.94, 0.02]}}, "change of HSE06's formation energy in a cell of twice the area, eV": 0.11}, {"charge": "0", "formation_energy_eV": {"HSE06": 2.3, "HISS": 2.5, "r²SCAN": 2.14}, "in_HSE06": {"net_spin_moment_mu_B": 0, "atoms": [{"atom": "Ga263", "bonds_angstrom": {"Ga38": 2.417, "Ga54": 2.418, "In37": 2.656, "In53": 2.942}, "bond_angles_degrees": [87.0, 106.9, 108.0, 109.4, 112.3, 126.1], "iao_charge": -0.18}], "new_bonds_angstrom": {"In37–Ga263": 2.66, "Ga38–Ga263": 2.42, "In53–Ga263": 2.94, "Ga54–Ga263": 2.42}, "largest_move_of_a_host_atom_angstrom": {"within 5 Å": 0.32, "beyond": 0.14}, "localised_orbitals": [{"eV": 0.67, "spin": "both", "filling": 0.0, "share_on_the_near_atoms": 0.64, "largest_shares": {"Ga263": 0.21, "In53": 0.17, "As61": 0.07, "As31": 0.06}}], "included_correction_for_periodic_images_eV": 0.0, "near_atoms_angstrom": {"Ga263": [0.0, 0.0, 0.0], "Ga38": [1.07, 1.59, -1.47], "Ga54": [1.11, -1.46, 1.58], "In37": [-1.95, -1.24, -1.31], "In53": [-2.11, 1.46, 1.45], "As48": [2.46, -2.91, 0.01], "As30": [2.47, 0.18, -2.94], "As46": [2.53, 3.01, -0.06], "As62": [2.56, -0.04, 3.01], "As61": [-0.24, 2.82, 2.77], "As31": [-0.27, -2.76, -2.87], "As29": [-0.32, 2.97, -2.99], "As63": [-0.24, -2.99, 2.98], "In33": [4.0, -1.39, -1.48], "As44": [-3.47, -2.92, 0.0], "In49": [4.03, 1.48, 1.45], "As26": [-3.45, 0.12, -2.96]}}, "change of HSE06's formation energy in a cell of twice the area, eV": 0.05}, {"charge": "−1", "formation_energy_eV": {"HSE06": 2.71, "HISS": 3.02, "r²SCAN": 2.34}, "in_HSE06": {"net_spin_moment_mu_B": 1, "atoms": [{"atom": "Ga263", "bonds_angstrom": {"Ga54": 2.41, "Ga38": 2.41, "In37": 2.586, "In53": 2.695}, "bond_angles_degrees": [96.9, 106.9, 108.9, 109.2, 111.9, 120.5], "iao_charge": -0.33}], "new_bonds_angstrom": {"In37–Ga263": 2.59, "Ga38–Ga263": 2.41, "In53–Ga263": 2.69, "Ga54–Ga263": 2.41}, "largest_move_of_a_host_atom_angstrom": {"within 5 Å": 0.17, "beyond": 0.06}, "hirshfeld_spins": {"Ga263": 0.23, "In53": 0.21, "As61": 0.07, "As31": 0.06}, "hyperfine_couplings_MHz": [{"atom": "In53", "isotope": "In-115", "isotropic": 969.2, "principal_values": [865.2, 869.2, 1173.1]}, {"atom": "In37", "isotope": "In-115", "isotropic": 323.2, "principal_values": [297.8, 307.1, 364.7]}, {"atom": "As61", "isotope": "As-75", "isotropic": 106.1, "principal_values": [80.6, 83.4, 154.3]}, {"atom": "Ga263", "isotope": "Ga-69", "isotropic": -5.6, "principal_values": [-80.2, -80.0, 143.4]}], "localised_orbitals": [{"eV": 0.04, "spin": "up", "filling": 1.0, "share_on_the_near_atoms": 0.62, "largest_shares": {"Ga263": 0.15, "Ga54": 0.09, "In37": 0.08, "As62": 0.06}}, {"eV": 0.12, "spin": "down", "filling": 1.0, "share_on_the_near_atoms": 0.65, "largest_shares": {"Ga263": 0.16, "In37": 0.1, "Ga54": 0.09, "As62": 0.06}}, {"eV": 0.23, "spin": "up", "filling": 1.0, "share_on_the_near_atoms": 0.68, "largest_shares": {"Ga263": 0.18, "In53": 0.14, "As61": 0.07, "As31": 0.06}}, {"eV": 0.96, "spin": "down", "filling": 0.0, "share_on_the_near_atoms": 0.72, "largest_shares": {"Ga263": 0.2, "In53": 0.18, "As61": 0.06, "In37": 0.05}}], "included_correction_for_periodic_images_eV": 0.04, "near_atoms_angstrom": {"Ga263": [-0.15, -0.01, 0.0], "Ga38": [1.02, 1.54, -1.43], "Ga54": [1.07, -1.43, 1.52], "In37": [-1.87, -1.34, -1.4], "In53": [-1.94, 1.43, 1.41], "As48": [2.44, -2.92, 0.0], "As30": [2.45, 0.16, -2.93], "As46": [2.49, 2.99, -0.05], "As62": [2.52, -0.02, 2.99], "As61": [-0.26, 2.92, 2.86], "As31": [-0.27, -2.86, -2.96], "As29": [-0.33, 2.95, -2.98], "As63": [-0.24, -2.97, 2.97], "In33": [3.99, -1.4, -1.47], "As44": [-3.46, -2.92, -0.02], "In49": [4.02, 1.49, 1.45], "As26": [-3.44, 0.09, -2.95]}}, "change of HSE06's formation energy in a cell of twice the area, eV": 0.04}, {"charge": "−2", "formation_energy_eV": {"HSE06": 3.48, "HISS": 3.95, "r²SCAN": 2.9}, "in_HSE06": {"net_spin_moment_mu_B": 0, "atoms": [{"atom": "Ga263", "bonds_angstrom": {"Ga54": 2.388, "Ga38": 2.396, "In53": 2.531, "In37": 2.545}, "bond_angles_degrees": [103.6, 106.7, 108.3, 108.6, 112.2, 116.5], "iao_charge": -0.46}], "new_bonds_angstrom": {"In37–Ga263": 2.54, "Ga38–Ga263": 2.4, "In53–Ga263": 2.53, "Ga54–Ga263": 2.39}, "largest_move_of_a_host_atom_angstrom": {"within 5 Å": 0.13, "beyond": 0.06}, "localised_orbitals": [{"eV": 0.16, "spin": "both", "filling": 1.0, "share_on_the_near_atoms": 0.64, "largest_shares": {"Ga263": 0.16, "Ga38": 0.14, "As46": 0.05, "As30": 0.04}}, {"eV": 0.39, "spin": "both", "filling": 1.0, "share_on_the_near_atoms": 0.67, "largest_shares": {"Ga263": 0.17, "In37": 0.12, "Ga54": 0.1, "As62": 0.06}}, {"eV": 0.59, "spin": "both", "filling": 1.0, "share_on_the_near_atoms": 0.71, "largest_shares": {"Ga263": 0.19, "In53": 0.16, "As61": 0.06, "As31": 0.05}}], "included_correction_for_periodic_images_eV": 0.18, "near_atoms_angstrom": {"Ga263": [-0.24, 0.01, 0.04], "Ga38": [0.99, 1.46, -1.42], "Ga54": [1.05, -1.45, 1.42], "In37": [-1.76, -1.39, -1.44], "In53": [-1.85, 1.42, 1.38], "As30": [2.46, 0.15, -2.94], "As48": [2.46, -2.95, -0.02], "As62": [2.47, -0.02, 2.96], "As46": [2.46, 2.98, -0.04], "As61": [-0.3, 2.99, 2.91], "As29": [-0.34, 2.93, -2.96], "As63": [-0.25, -2.95, 2.96], "As31": [-0.24, -2.93, -3.02], "In33": [3.99, -1.41, -1.47], "As26": [-3.41, 0.06, -2.92], "As44": [-3.44, -2.89, -0.03], "In49": [4.01, 1.49, 1.46]}}, "change of HSE06's formation energy in a cell of twice the area, eV": 0.0}], "charges_tried_and_not_held": {"r²SCAN": {"+4": "a hole lay in the stack's own filled states, wholly or in part", "+3": "a hole lay in the stack's own filled states, wholly or in part"}}, "agreement_of_the_functionals": {"formation_energies_of_one_sign": "5 of 5"}, "run_times": ["r²SCAN relaxation in our DFT code (262 atoms): 176 s on 16 vCPUs (AMD EPYC).", "search of the defect's forms with the learned potential PET-MAD, 2 runs (262 atoms): 143 to 151 s each on 16 vCPUs (AMD EPYC, Intel Xeon).", "r²SCAN single point with a search for lower states in our DFT code (262 atoms): 114 s on 32 vCPUs (AMD EPYC).", "r²SCAN rough single points on the proposed forms in our DFT code, 3 runs (262 atoms): 60 to 265 s each on 16 vCPUs (AMD EPYC, AMD EPYC 9755, Intel Xeon).", "r²SCAN relaxation in our DFT code, 32 runs (262 atoms): 14 to 46 s each on one H100.", "relaxations with a learned potential, and not DFT, 10 runs (262 atoms): 5 to 13 s each on one shared H100.", "r²SCAN single point with a search for lower states in our DFT code, 5 runs (262 atoms): 15 to 22 s each on one H100.", "HSE06 relaxation in our DFT code (262 atoms): 330 s on 32 vCPUs (AMD EPYC).", "HSE06 single point with a search for lower states in our DFT code (262 atoms): 55 s on one H200.", "HSE06 relaxation in our DFT code, 10 runs (262 to 524 atoms): 23 to 182 s each on one H100.", "HSE06 single point with a search for lower states in our DFT code, 11 runs (262 atoms): 53 to 84 s each on one H100.", "HISS single point with a search for lower states in our DFT code, 6 runs (262 atoms): 71 to 103 s each on one H100.", "TASK single point with a search for lower states in our DFT code, 5 runs (262 atoms): 15 to 23 s each on one H100.", "TASK single point with a search for lower states in our DFT code (262 atoms): 143 s on 32 vCPUs (AMD EPYC).", "HSE06 relaxation in our DFT code (524 atoms): 81 s on one H200."]}